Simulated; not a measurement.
{"formula": "FeNiSi", "space_group": "Pnma", "property": "magnetocrystalline anisotropy and orbital moments", "method": {"name": "r²SCAN with spin–orbit coupling, in the projected form, by second variation, summed by tetrahedra, without the spins' canting", "program": "dft", "known_error": "On 20 ferromagnetic metals in our tests, given their measured structures and orders, it had the measured easy direction for 16 and the anisotropy constant within a factor of two for 10, but another order can reverse its sign. r²SCAN has no unique form for spins that can tilt. On 60 random magnets with small cells, in the DFT code but with smearing, older PAW data and coarser k-meshes, the spin–orbit part in its multicollinear form, which we trust less, differed from the projected form's by a median of 21%, and had the other sign for 6."}, "notes": ["These values belong to the calculated collinear order, which may well not be the real one, and another order would have others.", "In the calculated order, spins are opposed in all of the Fe–Fe pairs at 2.94 Å and in none at 3.11 Å. The real crystal's pattern can be another.", "The anisotropy is for 0 K, and includes the dipolar energy. We haven't tested the orbital moments against measurements.", "The remaining notes are on the crystal's structure and ground state.", "r²SCAN puts the magnetic metals Cr, Fe and Co too low in energy beside many of their compounds, so one that has been made can seem unstable, most of all where that element is among its competing phases.", "r²SCAN can give a metal moments that are too large, or that the real one lacks, and can choose the wrong order."], "values": {"anisotropy_constant_MJ_per_m3": 0.29, "anisotropy_energy_meV_per_magnetic_atom": 0.061, "easy_axis": "b", "hard_axis": "a", "direction_is_clear_of_the_k_point_error": true, "orbital_moments_μB": {"spins along b": {"Fe": 0.044, "Ni": 0.005}, "spins along c": {"Fe": 0.042, "Ni": 0.006}}}, "structure": {"cell": {"a": 5.581, "b": 3.563, "c": 6.871}, "sites": [["Fe", "4c", 0.0391, 0.25, 0.1825], ["Ni", "4c", 0.1448, 0.25, 0.5587], ["Si", "4c", 0.2448, 0.25, 0.8759]], "relaxed_in": "r²SCAN", "starting_structure": "a calculated one from the Materials Project"}, "ground_state": {"method": "r²SCAN", "program": "dft", "energy_above_hull_meV_per_atom": 32, "magnetic_order": "antiferromagnetic"}, "notes_on_the_results": {"notes": ["Spin–orbit coupling is added to the collinear state by second variation. In r²SCAN the spin moments within atomic spheres are Fe ±2.32, Ni ±0.11 μB.", "The easiest direction is b. Spins along c cost 0.061 meV per magnetic atom more, and along a, the hardest, 0.120. The barrier between the first two is K = 0.287 MJ/m³, to within about 0.004 from the k-points and how they are summed.", "In meV per magnetic atom, the energy along c less that along b is made of +0.054 from spin–orbit coupling in second variation with smearing, +0.001 from removing the smearing and +0.007 from the dipolar fields between the atoms (without a sample's shape). Half the change in each element's spin–orbit energy is Fe +0.074, Ni −0.022, Si +0.000. That splits what two elements cause together equally between them, and would add up to the first part if second order were exact.", "Orbital moments are means over a site's atoms, projected on orthogonalised (Löwdin) atomic orbitals, in second variation, and positive where parallel to the atom's spin.", "The dipolar part is summed over the spin density of the run without spin–orbit coupling. It leaves out each atom's field on itself, taking an atom to be all the points that lie nearest to it. With touching spheres as the atoms, it would be +0.008 meV per magnetic atom, in place of +0.007.", "In its projected form, r²SCAN sees the spin density only along the direction that is being tested, so a tilt of the spins away from that direction has no exchange field. Symmetry lets the spins cant when they lie along some of these directions. The projected form leaves out the energy of that canting, which can exceed the whole anisotropy, and reverse its sign.", "The finest k-mesh has 3,024 points. The directions' energies are summed on it by tetrahedra, which have no smearing but converge more slowly with the k-mesh. The density, the spin and orbital moments and the elements' shares have a Gaussian smearing of 0.1 eV. The PAW data and the cutoff, of 561 eV, are the defaults of the DFT code.", "The remaining notes are on the crystal's structure and ground state.", "Against the structure on which the magnetic orders were first compared, the lowest one's relaxation shifts atoms by up to 0.05 Å."]}, "run_times": {"this_property": ["r²SCAN single point (12 atoms, 378 k-points, spin-polarised): 30 s on 8 vCPUs (Intel Xeon).", "NumPy and SciPy, dipolar sum over the spin density: 4 s on 8 vCPUs (Intel Xeon).", "r²SCAN single point with force-theorem magnetic anisotropy, continued from the converged state (12 atoms, 378 k-points, 3,024-point k-mesh for the non-self-consistent bands, spin-polarised): 5.6 min on 8 vCPUs (Intel Xeon).", "Together these used 49 vCPU-minutes."]}}